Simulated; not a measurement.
{"subject": "Diffusion of one W adatom at a B step (with a triangular microfacet) of Cu(111)", "series": ["Adatoms at a B step (with a triangular microfacet) of Cu(111), in which the adatom changes", "W adatoms at a B step (with a triangular microfacet) of metals' close-packed faces, in which the substrate's metal changes"], "substrate": "The cell has Cu₉₆ and one adatom, in 10.07 × 11.81 Å at 90°, and is 24.2 Å high. It was cut from the fcc crystal (a = 3.561 Å in r²SCAN+rVV10), with close-packed rows along x, and its lowest 48 atoms are held. The slab is the vicinal (3 3 2) face, whose straight steps have no kinks and lie only five or six rows apart. The clean slab was relaxed in each semilocal method, also from one random shake, which found nothing lower by over 0.02 eV. No other reconstruction was tried, whatever the real face does.", "method": {"r²SCAN+rVV10": "Plane-wave PAW in the DFT code, with a cutoff of 450 eV (the middle of a smooth one), 3 × 3 k-points centred on Γ, Gaussian smearing of 0.15 eV extrapolated to zero, and a dipole correction. Spin is collinear, with a free moment. Each site and saddle is converged to 0.03 eV/Å on DFT's own forces, and each saddle's DFT curvature along its path is negative or nearly zero, unless a doubt says otherwise. Forces had an SCF tolerance of 1e-6 eV an atom, which is looser than the default. Each energy had the default, and the program's search for lower electronic states. Its search took in a site that another search had found, and that proved lower in this method.", "PBEsol": "Converged in the same way at its own lattice constant (+0.1%), with a cutoff of 420 eV. r²SCAN+rVV10's points didn't give its barriers, so it had a search of its own, from those paths.", "RPBE": "Converged in the same way at its own lattice constant (+3.2%), with a cutoff of 420 eV. It had a search of its own, from r²SCAN+rVV10's paths. Its search took in a site that another search had found, and that proved lower in this method.", "search": "The learned potential PET-MAD-S v1.6.0 and then PET-OMat-S v1.0.0, corrected to this case's 64 r²SCAN+rVV10 points, proposed the structures. From 17 unlike places it found 6 sites and traced 5 paths between sites, and 2 exchanges with one surface atom, of which DFT followed the lowest if it came within about 0.6 eV of the hops. Every energy here is DFT's, but which sites a saddle joins, and the stability of each point in other directions, rest on that corrected potential.", "left_out": "The energies have no zero-point or thermal part, and no spin–orbit coupling. The cell is neutral, and the surface has no defects but those named."}, "known_errors": ["Against 5 measured barriers along steps, r²SCAN+rVV10's median error is 35% (0.27 eV), and against 10 measured Ehrlich–Schwoebel barriers it is 0.15 eV (120% of their mean size), with 0.68 eV the worst. PBEsol's are 39% and 136%, and RPBE's 30% and 98%. Always guessing the median measured value would err by 18% and 0.05 eV (44%), so both miss our marks. It was noticed afterwards that one measured descent probably counts from a trap at the step's brink. Counted so, r²SCAN+rVV10's median error falls to 0.10 eV (85%), which still misses. Real steps have kinks, at which descent can be easier. On flat faces, mostly of metals, r²SCAN+rVV10's barriers have a median error of 26% against 87 measurements, which misses our mark of 20%.", "Against 26 measured adsorption energies of metal atoms, nearly all on metals, r²SCAN+rVV10's median error is 26% (0.53 eV; always guessing the measured median gives 15%), and it binds too strongly in 21. That misses our mark of 10%.", "A harder search from other starts, begun on another potential, was made for 7 random cases of this sort (1 slower one had not ended, and may do worse). It changed none of 27 barriers by over 0.03 eV, and 1 more had a value in only one of the searches. Rearranged structures are only met by chance, and it met one over 0.1 eV below the usual search's lowest in none of those cases.", "In 4 random cases at steps, one more layer with a finer k-mesh and more vacuum changed barriers by a mean of 0.02 eV (4% of their mean size) and at most 0.05 eV, and adsorption energies by a mean of 0.01 eV (1% or less of their mean size) and at most 0.01 eV. It changed one case's Ehrlich–Schwoebel barriers by more, from +0.09 to -0.06 eV by a hop, and from -0.07 to -0.16 by exchange. Wider terraces weren't tried. "], "meanings": "An adsorption energy is from the clean slab and the free atom, and is negative where the atom binds. The terrace's hop runs along the step, between the first and second rows behind the edge's own. A barrier for descending counts from the lowest site at the brink, or from the terrace's if the brink has none. An Ehrlich–Schwoebel barrier is the descent's saddle less that of the terrace's hop. In an exchange the adatom takes the place of an atom of the edge, and pushes it out to the step's foot. Exchange on the terrace and along the foot isn't covered, though on some (100) faces it is the terrace's easier move. Here the descents count from the brink in r²SCAN+rVV10 and RPBE, but from the terrace in PBEsol, so those barriers aren't like for like.", "doubts": ["Some of these results are doubtful; see the notes after them."], "energies_eV": {"barrier for hopping on the terrace": {"r²SCAN+rVV10": 0.036, "PBEsol": 0.06, "RPBE": 0.043}, "barrier for hopping along the step's foot": {"r²SCAN+rVV10": 0.276, "PBEsol": 0.351, "RPBE": 0.275}, "barrier for descending by a hop": {"r²SCAN+rVV10": 0.723, "PBEsol": 0.892, "RPBE": 0.682}, "Ehrlich–Schwoebel barrier, by a hop": {"r²SCAN+rVV10": 0.695, "PBEsol": 0.832, "RPBE": 0.601}, "barrier for descending by exchange": {"r²SCAN+rVV10": 0.012, "PBEsol": 0.039, "RPBE": 0.0}, "Ehrlich–Schwoebel barrier, by exchange": {"r²SCAN+rVV10": -0.017, "PBEsol": -0.021, "RPBE": -0.081}, "energy at the step's foot, from the terrace": {"r²SCAN+rVV10": -1.099, "PBEsol": -1.279, "RPBE": -0.957}, "adsorption energy at the step's foot": {"r²SCAN+rVV10": -4.292, "PBEsol": -4.983, "RPBE": -3.644}, "adsorption energy in the rearranged structure": {"r²SCAN+rVV10": -5.0}}, "agreement_between_methods": ["The barrier for hopping along the step's foot spans 0.076 eV among these 3 methods, or 25% of their mean size.", "The adsorption energy at the step's foot spans 1.339 eV among these 3 methods, or 31% of their mean size.", "Of descent by a hop and descent by exchange, descent by exchange is lower in r²SCAN+rVV10, PBEsol and RPBE.", "They agree on the sign of each energy that more than one of them gives."], "rates_per_second": {"about": "At 25, 100, 250 and 400 °C, for crossing one copy of that saddle from the site that its barrier counts from, by transition-state theory with no tunnelling or recrossing. Every method takes r²SCAN+rVV10's prefactors, which treat the adatom alone, on a held slab, as a quantum harmonic oscillator. The prefactors haven't been checked against measurements, and an error of 0.1 eV in a barrier changes a rate 49-fold at 25 °C and 5.6-fold at 400 °C.", "hopping on the terrace": {"prefactor": "1.0e12, 1.0e12, 1.0e12, 1.0e12 (from vibrations of 0.9, 2.1 and 3.5 THz at the site, and 1.9 and 3.4 THz across the saddle)", "note": "The barrier is under 3 kT from 25 °C in r²SCAN+rVV10, PBEsol and RPBE. The motion is then no longer by separate hops, and the rate is only a scale.", "r²SCAN+rVV10": "2.5e11, 3.4e11, 4.6e11, 5.6e11", "PBEsol": "1.0e11, 1.6e11, 2.7e11, 3.7e11", "RPBE": "1.9e11, 2.7e11, 4.0e11, 4.9e11", "fastest_over_slowest": "2.5, 2.1, 1.7, 1.5"}, "hopping along the step's foot": {"prefactor": "1.5e12, 1.5e12, 1.5e12, 1.5e12 (from vibrations of 1.9, 3.0 and 3.2 THz at the site, and 3.2 and 3.7 THz across the saddle)", "r²SCAN+rVV10": "3.2e7, 2.8e8, 3.3e9, 1.3e10", "PBEsol": "1.7e6, 2.7e7, 6.2e8, 3.5e9", "RPBE": "3.3e7, 2.9e8, 3.3e9, 1.3e10", "fastest_over_slowest": "19, 11, 5.4, 3.7"}, "descending by a hop": {"prefactor": "1.5e12, 1.5e12, 1.5e12, 1.5e12 (from vibrations of 1.1, 2.3 and 3.5 THz at the site, and 2.0 and 3.1 THz across the saddle)", "r²SCAN+rVV10": "9.0e-1, 2.6e2, 1.6e5, 5.8e6", "PBEsol": "1.3e-3, 1.3e0, 3.8e3, 3.1e5", "RPBE": "4.4e0, 9.2e2, 4.0e5, 1.2e7", "fastest_over_slowest": "3.5e3, 6.9e2, 1.1e2, 37"}, "descending by exchange": {"prefactor": "1.0e12, 1.0e12, 1.0e12, 1.0e12 (assumed to be that for hopping on the terrace, so these rates may be tenfold off or more)", "note": "The barrier is under 3 kT from 25 °C in r²SCAN+rVV10, PBEsol and RPBE. The motion is then no longer by separate hops, and the rate is only a scale.", "r²SCAN+rVV10": "6.5e11, 7.1e11, 7.9e11, 8.4e11", "PBEsol": "2.3e11, 3.1e11, 4.3e11, 5.3e11", "RPBE": "1.0e12, 1.0e12, 1.0e12, 1.0e12", "fastest_over_slowest": "4.6, 3.4, 2.4, 2"}}, "sites_and_saddles_in_r²SCAN+rVV10": {"terrace site": {"nearest_neighbours_A": "2 Cu at 2.43, 1 Cu at 2.68, 1 Cu at 2.83", "distance_beyond_the_edge's_row_A": -4.43, "height_over_the_edge's_row_A": 1.99, "most_displaced_atom_of_the_slab": "Cu, by 0.17 Å", "adatom's_Hirshfeld_moment_muB": 3.57, "cell's_moment_muB": 3.94, "change_in_the_work_function_eV": -0.44, "atoms_around_the_adatom_A": "W 0.00 0.00 0.00; Cu -1.37 0.48 -1.95; Cu 1.37 0.48 -1.95; Cu 0.00 -1.63 -2.13; Cu 0.00 2.49 -1.36; Cu -2.52 -1.68 -2.21; Cu 2.52 -1.68 -2.21; Cu -2.53 2.59 -1.48; Cu 2.53 2.59 -1.48; Cu 0.00 1.55 -3.76"}, "saddle on the terrace": {"energy_over_the_terrace_site_eV": 0.036, "nearest_neighbours_A": "1 Cu at 2.44, 1 Cu at 2.48, 1 Cu at 2.56", "distance_beyond_the_edge's_row_A": -3.52, "height_over_the_edge's_row_A": 2.02, "most_displaced_atom_of_the_slab": "Cu, by 0.12 Å", "adatom's_Bader_charge_e": 0.27, "adatom's_Hirshfeld_moment_muB": 3.64, "cell's_moment_muB": 4.0, "change_in_the_work_function_eV": -0.46, "adatom's_rough_share_of_the_motion_along_the_path": 0.8, "atoms_around_the_adatom_A": "W 0.00 0.00 0.00; Cu 1.06 -0.47 -2.14; Cu -0.30 1.78 -1.69; Cu -1.54 -0.43 -2.00; Cu 2.19 1.66 -1.59; Cu -0.26 -2.55 -2.36; Cu -2.79 1.70 -1.64; Cu -0.27 0.66 -3.94; Cu 3.53 -0.43 -2.04; Cu 0.98 3.83 -1.37"}, "site at the brink": {"energy_over_the_terrace_site_eV": 0.008, "nearest_neighbours_A": "1 Cu at 2.42, 1 Cu at 2.43, 1 Cu at 2.67, 1 Cu at 2.77", "distance_beyond_the_edge's_row_A": -1.05, "height_over_the_edge's_row_A": 1.92, "most_displaced_atom_of_the_slab": "Cu, by 0.24 Å", "adatom's_Bader_charge_e": 0.25, "adatom's_Hirshfeld_moment_muB": 3.48, "cell's_moment_muB": 3.72, "change_in_the_work_function_eV": -0.43, "atoms_around_the_adatom_A": "W 0.00 0.00 0.00; Cu 0.79 -0.85 -2.13; Cu -0.62 1.59 -1.74; Cu -1.74 -0.71 -1.89; Cu 1.86 1.29 -1.60; Cu -3.07 1.38 -1.68; Cu -0.53 -2.89 -2.36; Cu 3.26 -0.76 -1.98; Cu -0.53 0.39 -3.91"}, "saddle of the descent by a hop": {"energy_over_the_terrace_site_eV": 0.731, "nearest_neighbours_A": "2 Cu at 2.45", "distance_beyond_the_edge's_row_A": 1.01, "height_over_the_edge's_row_A": 1.78, "most_displaced_atom_of_the_slab": "Cu, by 0.07 Å", "adatom's_Bader_charge_e": 0.25, "adatom's_Hirshfeld_moment_muB": 4.17, "cell's_moment_muB": 4.37, "change_in_the_work_function_eV": -0.43, "adatom's_rough_share_of_the_motion_along_the_path": 0.96, "atoms_around_the_adatom_A": "W 0.00 0.00 0.00; Cu -1.32 -0.69 -1.94; Cu 1.32 -0.69 -1.94; Cu 0.00 -2.77 -2.20; Cu 0.00 0.51 -3.67; Cu -3.78 -0.68 -1.92; Cu 3.78 -0.68 -1.92"}, "saddle of the descent by exchange": {"energy_over_the_terrace_site_eV": 0.019, "nearest_neighbours_A": "1 Cu at 2.41, 1 Cu at 2.43, 1 Cu at 2.58, 1 Cu at 2.76", "distance_beyond_the_edge's_row_A": -0.94, "height_over_the_edge's_row_A": 1.82, "most_displaced_atom_of_the_slab": "Cu, by 0.48 Å", "adatom's_Bader_charge_e": 0.27, "adatom's_Hirshfeld_moment_muB": 3.3, "cell's_moment_muB": 3.54, "change_in_the_work_function_eV": -0.39, "adatom's_rough_share_of_the_motion_along_the_path": 0.25, "atoms_around_the_adatom_A": "W 0.00 0.00 0.00; Cu -0.46 1.71 -1.64; Cu 0.95 -0.99 -2.01; Cu -1.59 -0.84 -1.85; Cu 1.98 1.17 -1.53; Cu -2.87 1.25 -1.59; Cu -0.38 -3.02 -2.29; Cu -0.37 0.28 -3.79; Cu 3.40 -0.88 -1.91"}, "site at the step's foot": {"energy_over_the_terrace_site_eV": -1.099, "nearest_neighbours_A": "2 Cu at 2.51, 1 Cu at 2.53, 1 Cu at 2.55, 1 Cu at 2.57", "distance_beyond_the_edge's_row_A": 2.24, "height_over_the_edge's_row_A": 0.04, "most_displaced_atom_of_the_slab": "Cu, by 0.12 Å", "adatom's_Bader_charge_e": 0.35, "adatom's_Hirshfeld_moment_muB": 2.92, "cell's_moment_muB": 3.64, "change_in_the_work_function_eV": -0.11, "atoms_around_the_adatom_A": "W 0.00 0.00 0.00; Cu -0.03 -1.06 -2.27; Cu 1.25 1.15 -1.85; Cu -1.31 1.14 -1.83; Cu 1.22 -2.21 -0.36; Cu -1.28 -2.20 -0.37; Cu 2.48 -1.00 -2.13; Cu -2.55 -1.00 -2.13; Cu -0.03 3.22 -1.41"}, "saddle along the step's foot": {"energy_over_the_terrace_site_eV": -0.823, "nearest_neighbours_A": "1 Cu at 2.38, 1 Cu at 2.40, 2 Cu at 2.64", "distance_beyond_the_edge's_row_A": 2.16, "height_over_the_edge's_row_A": 0.02, "most_displaced_atom_of_the_slab": "Cu, by 0.26 Å", "adatom's_Bader_charge_e": 0.34, "adatom's_Hirshfeld_moment_muB": 3.0, "cell's_moment_muB": 3.66, "change_in_the_work_function_eV": -0.11, "adatom's_rough_share_of_the_motion_along_the_path": 0.81, "atoms_around_the_adatom_A": "W 0.00 0.00 0.00; Cu 0.00 1.32 -1.98; Cu 0.00 -2.38 -0.31; Cu 1.23 -0.95 -2.13; Cu -1.24 -0.95 -2.13; Cu 2.48 1.16 -1.70; Cu -2.48 1.16 -1.70; Cu 2.45 -2.07 -0.33; Cu -2.45 -2.07 -0.33; Cu 1.28 3.32 -1.41; Cu -1.28 3.32 -1.41; Cu 0.00 -3.17 -2.59; Cu 0.00 0.08 -4.10"}, "rearranged structure": {"energy_over_the_terrace_site_eV": -1.808, "nearest_neighbours_A": "1 Cu at 2.52, 1 Cu at 2.54, 2 Cu at 2.55, 3 Cu at 2.56, 1 Cu at 2.57", "distance_beyond_the_edge's_row_A": 0.11, "height_over_the_edge's_row_A": 0.09, "most_displaced_atom_of_the_slab": "Cu, by 2.63 Å, with its neighbours 1 Cu at 2.41, 1 Cu at 2.42, 1 Cu at 2.46, 1 Cu at 2.50, 1 W at 2.55 Å", "adatom's_Bader_charge_e": 0.47, "adatom's_Hirshfeld_moment_muB": 1.67, "cell's_moment_muB": 2.33, "change_in_the_work_function_eV": 0.0, "atoms_around_the_adatom_A": "W 0.00 0.00 0.00; Cu 1.28 1.11 -1.87; Cu -0.01 -1.08 -2.29; Cu -1.44 2.08 0.27; Cu 2.55 -0.09 -0.08; Cu -2.56 -0.09 -0.03; Cu -1.28 1.09 -1.93; Cu -1.26 -2.20 -0.37; Cu 1.26 -2.21 -0.36; Cu -0.01 3.22 -1.44; Cu 2.51 -1.09 -2.30; Cu -2.53 -1.09 -2.29"}}, "clean_surface": {"work_function_eV": {"r²SCAN+rVV10": 4.74, "PBEsol": 4.77, "RPBE": 4.43}}, "free_atom": {"moment_muB": {"r²SCAN+rVV10": 6.0, "PBEsol": 6.0, "RPBE": 6.0}, "note": "Each is that method's lowest state, while the real atom has 4 unpaired electrons (by ASE's table)."}, "notes_on_the_results": {"doubts": ["The search in RPBE ended with a site or path that DFT hadn't converged and that might change a barrier.", "The search met a structure in which the atom has gone beneath the surface, or displaced or reacted with its atoms, and which is 0.71 eV lower in r²SCAN+rVV10, 0.93 eV lower in PBEsol and 0.83 eV lower in RPBE. So any barriers are those of a metastable adatom. In r²SCAN+rVV10 that structure is the exchange's end.", "The methods give the adatom unlike spins at its lowest site, with 2.9 μB in r²SCAN+rVV10, 1.6 μB in PBEsol and 2.6 μB in RPBE."]}, "run_times": ["r²SCAN+rVV10 relaxation of a bulk metal in the DFT code (1 atoms): 8 s on 8 vCPUs (AMD EPYC).", "r²SCAN+rVV10 relaxation of a clean slab (96 atoms): 491 s on 16 vCPUs (AMD EPYC).", "search for sites and paths on the learned potential PET-MAD-S v1.6.0 (97 atoms): 807 s on 8 vCPUs (AMD EPYC).", "r²SCAN+rVV10 single points that steer the search in the DFT code, 12 runs (97 atoms): 132 to 700 s each on 16 vCPUs (AMD EPYC, AMD EPYC 9755, Intel Xeon, Intel Xeon 6975P-C).", "search for sites and paths on the learned potential PET-OMat-S v1.0.0, corrected to the DFT points so far, 34 runs (97 atoms): 149 to 987 s each on 8 vCPUs (AMD EPYC, Intel Xeon).", "r²SCAN+rVV10 points that settle a minimum, and its search for lower states, in the DFT code, 6 runs (97 atoms): 701 to 3,926 s each on 16 vCPUs (AMD EPYC, Intel Xeon, Intel Xeon 6975P-C).", "r²SCAN+rVV10 points that settle a saddle, and its search for lower states, in the DFT code, 5 runs (97 atoms): 1,473 to 7,170 s each on 16 vCPUs (Intel Xeon, Intel Xeon 6975P-C).", "r²SCAN+rVV10 single point of a clean slab, with the search for lower states, in the DFT code (96 atoms): 538 s on 16 vCPUs (AMD EPYC).", "r²SCAN+rVV10 states of a free atom in the DFT code (1 atoms): 31 s on 8 vCPUs (AMD EPYC).", "r²SCAN+rVV10 single points for the adatom's vibrations in the DFT code, 6 runs (97 atoms): 749 to 3,337 s each on 16 vCPUs (AMD EPYC, Intel Xeon, Intel Xeon 6975P-C).", "PBEsol relaxation of a bulk metal in the DFT code (1 atoms): 7 s on 8 vCPUs (AMD EPYC).", "PBEsol relaxation of a clean slab, 2 runs (96 atoms): 31 to 380 s each on 16 vCPUs (AMD EPYC).", "PBEsol single point of a clean slab, with the search for lower states, in the DFT code (96 atoms): 314 s on 16 vCPUs (AMD EPYC).", "PBEsol states of a free atom in the DFT code (1 atoms): 13 s on 8 vCPUs (AMD EPYC).", "PBEsol points that settle a saddle, and its search for lower states, in the DFT code, 6 runs (97 atoms): 715 to 3,294 s each on 16 vCPUs (AMD EPYC, Intel Xeon, Intel Xeon 6975P-C).", "PBEsol points that settle a minimum, and its search for lower states, in the DFT code, 5 runs (97 atoms): 315 to 4,140 s each on 16 vCPUs (AMD EPYC, Intel Xeon).", "PBEsol single points that steer the search in the DFT code, 3 runs (97 atoms): 161 to 255 s each on 16 vCPUs (AMD EPYC, AMD EPYC 9755, Intel Xeon).", "RPBE relaxation of a bulk metal in the DFT code (1 atoms): 6 s on 8 vCPUs (AMD EPYC).", "RPBE relaxation of a clean slab, 2 runs (96 atoms): 41 to 372 s each on 16 vCPUs (AMD EPYC).", "RPBE single point of a clean slab, with the search for lower states, in the DFT code (96 atoms): 398 s on 16 vCPUs (AMD EPYC).", "RPBE states of a free atom in the DFT code (1 atoms): 13 s on 8 vCPUs (AMD EPYC).", "RPBE points that settle a saddle, and its search for lower states, in the DFT code, 11 runs (97 atoms): 473 to 5,559 s each on 16 vCPUs (AMD EPYC, Intel Xeon, Intel Xeon 6975P-C, Intel Xeon Platinum 8488C).", "RPBE points that settle a minimum, and its search for lower states, in the DFT code, 5 runs (97 atoms): 494 to 1,000 s each on 16 vCPUs (AMD EPYC, Intel Xeon).", "RPBE single points that steer the search in the DFT code, 4 runs (97 atoms): 133 to 1,022 s each on 16 vCPUs (Intel Xeon, Intel Xeon 6975P-C).", "r²SCAN+rVV10 points that settle a minimum, and its search for lower states, in the DFT code (97 atoms): 48 s on one H100.", "RPBE points that settle a minimum, and its search for lower states, in the DFT code, 4 runs (97 atoms): 38 to 57 s each on one H100.", "r²SCAN+rVV10 single points for the adatom's vibrations in the DFT code (97 atoms): 43 s on one H100.", "PBEsol points that settle a minimum, and its search for lower states, in the DFT code, 3 runs (97 atoms): 31 to 95 s each on one H100.", "PBEsol single points that steer the search in the DFT code, 2 runs (97 atoms): 18 to 22 s each on one H100.", "PBEsol points that settle a saddle, and its search for lower states, in the DFT code (97 atoms): 35 s on one H100.", "RPBE single points that steer the search in the DFT code, 4 runs (97 atoms): 13 to 18 s each on one H100.", "RPBE points that settle a saddle, and its search for lower states, in the DFT code, 4 runs (97 atoms): 38 to 151 s each on one H100."]}